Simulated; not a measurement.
{"formula": "LaOF", "space_group": "R-3m", "property": "point defect", "of": {"defect": "O vacancy"}, "method": {"name": "r²SCAN supercell at one k-point, searched from several starting structures in PBEsol, corrected for its size, and set against HSE06's band edges", "program": "VASP 6.6.1, with our DFT code for the band edges and the permittivity, and pydefect 0.10.1 for the correction", "known_error": "Seven anion vacancies' levels were 0.6 eV from measured ones on average; formation energies were 0.5 eV off for Schottky and Frenkel pairs, nearly all in halides, and a like calculation of neutral oxygen vacancies was 0.8 eV off."}, "notes": ["Charges from +2 to 0 were calculated, in a supercell of 66 atoms whose images lie 10.7 Å apart. There, at one mean-value k-point, away from Γ, VASP relaxed six defect structures with PBEsol, and then, with r²SCAN, the best at each charge that the defect held. A relaxation stops, often at its first step in the second functional, once it is predicted to gain under 4 meV more in the first or 8 meV in the second, and that gain is counted. One that runs out of steps may have up to 50 meV left. The size correction (after Kumagai and Oba) uses a static permittivity of 12.7 to 14.7 by axis.", "The remaining notes are on the crystal's structure and ground state.", "The gap in r²SCAN is typically 20 to 30% too narrow, by our tests."], "caution": "Some of these results are doubtful; see the notes after them.", "values": {"host_band_gap_eV": 5.85, "stable_charges": [2, 1, 0], "further_charges_may_be_stable": true, "transition_levels": [{"charges": "+2/+1", "above_valence_band_eV": 3.5, "below_conduction_band_eV": 2.35}, {"charges": "+1/0", "above_valence_band_eV": 4.62, "below_conduction_band_eV": 1.23}], "formation_energy_with_fermi_level_at_valence_band_top_eV": {"+2": -7.28, "+1": -3.78, "0": 0.84}, "formation_energy_with_fermi_level_in_mid_gap_eV": -1.42, "growth_for_these_energies": {"favours_the_defect": "most", "chemical_potentials_from_elements_at_0_K_eV": {"O": -6.46}, "in_equilibrium_with": ["elemental La", "solid LaF₃ from the Materials Project"]}, "opposite_growth": {"chemical_potentials_from_elements_at_0_K_eV": {"O": -1.1}, "in_equilibrium_with": ["O₂ gas at 1000 K and 1 bar"], "adds_to_formation_energy_eV": 5.36}, "unpaired_electrons": {"+2": 0, "+1": 1, "0": 0}, "capture_of_a_carrier": {"charge_before": 1, "captures": "hole", "zero_phonon_line_eV": 3.5, "relaxation_energy_eV": 1.15, "mean_phonon_energy_meV": 39, "huang_rhys_factor": 29.7, "classical_barrier_to_nonradiative_capture_eV": 1.19, "emission_peak_if_radiative_eV": 2.34, "emission_width_at_300_K_eV": 0.63}}, "structure": {"cell": {"a": 4.049, "c": 20.224}, "sites": [["La", "6c", 0, 0, 0.2419], ["O", "6c", 0, 0, 0.1228], ["F", "6c", 0, 0, 0.3706]], "relaxed_in": "r²SCAN", "starting_structure": "a calculated one from the Materials Project"}, "ground_state": {"method": "r²SCAN", "program": "our DFT code", "energy_above_hull_meV_per_atom": 0, "magnetic_order": "none"}, "notes_on_the_results": {"notes": ["Aligned by the mean electrostatic potential, HSE06's valence-band top lies 0.66 eV below r²SCAN's, and its conduction-band bottom 0.50 eV above r²SCAN's, whose gap is 4.69 eV with the supercell's settings. Unless it is said below, a deep level stays put while those edges move, so its depth changes by that edge's shift.", "At a charge of +2, its 4 nearest La (at first 2.42 Å away) move about 0.2 Å outwards, its 3 nearest F (at first 2.91 Å away) move about 0.3 Å inwards, and its 3 nearest O (at first 2.93 Å away) move about 0.2 Å inwards. At a charge of +1, with one unpaired electron and 87% of the atoms' spin on four La, its 4 nearest La (at first 2.42 Å away) move about 0.1 Å outwards, its 3 nearest F (at first 2.91 Å away) move about 0.1 Å inwards, and its 3 nearest O (at first 2.93 Å away) move about 0.1 Å inwards. At a charge of 0, its 4 nearest La (at first 2.42 Å away) move about 0.05 Å outwards, its 3 nearest F (at first 2.91 Å away) move by under 0.05 Å on average, and its 3 nearest O (at first 2.93 Å away) move about 0.05 Å inwards.", "At a charge of +1 the defect can capture a hole from the valence-band top, which frees 3.50 eV. The atoms then move, by 3.4 amu^½ Å in mass-weighted distance, and give 1.15 eV to phonons, so the emission peaks at 2.34 eV. Of that relaxation, 0.40 eV is the correction for the cell's size, mostly for the ions' polarisation beyond it. The motion and its forces are only those within the cell. By the forces that set off that motion, the phonons' mean energy is 39 meV, and so the Huang–Rhys factor is 30. That makes the band 0.50 eV wide at half its height in the cold, and 0.63 eV at 300 K. The two states' parabolas cross 1.2 eV up, which is the classical barrier to capture without light. Any error in HSE06's gap passes into these energies. Stiff modes rule the phonons' mean energy, so the Huang–Rhys factor is a lower bound. The hole is taken from its band's edge, though by this method it first traps itself in this crystal, by 0.61 eV, which would lower the zero-phonon line by as much. In our tests in GaN, this method's emission peaks were 0.15 to 0.9 eV too low.", "Much of the conduction-band bottom lies on La, whose 4f levels r²SCAN misplaces, so the defect's levels are less sure than usual. No run was made at a negative charge, since the search stops where PBEsol shows no level of the defect's own for more electrons, so such a state isn't ruled out.", "With the Fermi level at the valence-band top, F on O's site and a distant vacancy of F together cost 0.8 eV less, so there this vacancy may turn into such a pair.", "F₂ and O₂ are taken as no richer than at 1000 K and 1 bar, and all else is at 0 K. With the Fermi level less than 3.78 eV above the valence-band top its energy is below zero, so it would form until it had pushed the Fermi level back.", "HSE06 often makes so wide a gap too narrow, by a few tenths of an eV or, in the widest, by over 2 eV, so levels may lie further from one edge or both than is given, and one just inside the true gap may be missed. The edges' error also passes into the formation energies of charged states, and of those with a shallow or localised carrier."]}, "run_times": {"this_property": ["Our DFT code, r²SCAN single point (6 atoms, 108 k-points): 5 s on 4 vCPUs (AMD EPYC).", "Our DFT code, HSE06 single point with band energies (6 atoms, 64 k-points, bands at 1 k-point): 16 s on 16 vCPUs (AMD EPYC).", "Our DFT code, r²SCAN single point with band energies (6 atoms, 196 k-points, bands at 4 k-points): 5 s on 4 vCPUs (AMD EPYC).", "Our DFT code, r²SCAN DFPT Γ-point phonons, permittivity and Born charges with their ground state (6 atoms, 108 k-points, further k-points of its own for the field's response): 23 s on 4 vCPUs (AMD EPYC).", "pydefect, finite-size charge corrections, 8 runs: 2 s each on 4 vCPUs, summing to 16 s.", "Its runs, timed or not, include those on the perfect crystal, and any on an element, but not those behind its hull of competing phases."]}}